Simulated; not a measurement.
{"formula": "YScMo2C3", "space_group": "Cm", "property": "orbital make-up of the electronic states", "method": {"name": "r²SCAN, with Löwdin's projections of the states", "program": "our DFT code", "known_error": "In our tests on 61 crystals, our DFT code and VASP agreed within 0.05 eV on a centre and 1 point on a share nine times in ten, but another choice of orbitals often changes a share by 10 to 60% of itself, and typically moves a centre by 0.1 eV, or by 0.3 for an early metal's d and 0.7 for a metal's p."}, "notes": ["Our DFT code projects the states on free atoms' orbitals, made orthogonal by Löwdin's method, and our own script averages over energy, so counts and shares are approximate.", "A shell's centre is the mean energy of the middle 80% of its filled states, over all its element's atoms, and its marks are the means around their 10% and 90% points. Its count includes its share of the bonds, so a formally empty shell has one too.", "Energies are from the Fermi level, and states are counted down to −17 eV. A shell may have gaps between its marks, so its centre is a mean and needn't be a level. Weight in a distant band can pull a mark far out, and the centre too.", "Densities of states are of both spins, and are converged to about 5%, except beside narrow peaks and in dips. Those at the Fermi level are averaged over about 0.1 eV, so beside a steep edge they take in its tail.", "The rest of the states lies in shells that aren't named, such as most elements' outer s, or in no orbital, as between the atoms. Most metals' empty p shells aren't projected on, so their neighbours' counts and shares take in part of that weight.", "The d shells of Y and Sc are wide enough to take in part of the neighbours' states, so their weight in the filled states and at the Fermi level can be too high."], "structure": {"cell": {"a": 11.203, "b": 3.33, "c": 5.572, "beta": 109.31}, "sites": [["Y", "2a", 0, 0, 0], ["Sc", "2a", 0.2332, 0, 0.6323], ["Mo", "2a", 0.4667, 0, 0.4523], ["Mo", "2a", 0.762, 0, 0.1878], ["C", "2a", 0.3378, 0, 0.0655], ["C", "2a", 0.6175, 0, 0.334], ["C", "2a", 0.8818, 0, 0.562]], "relaxed_in": "r²SCAN", "starting_structure": "a calculated one from the Open Quantum Materials Database"}, "values": {"filled_shells": {"Y 4d": {"electrons_per_atom": 2.0, "centre_eV": null, "lower_mark_eV": null, "upper_mark_eV": -0.5}, "Sc 3d": {"electrons_per_atom": 1.7, "centre_eV": -2.48, "lower_mark_eV": null, "upper_mark_eV": -0.5}, "Mo 4d": {"electrons_per_atom": 5.0, "centre_eV": -3.38, "lower_mark_eV": null, "upper_mark_eV": -0.8}, "C 2p": {"electrons_per_atom": 3.2, "centre_eV": -3.71, "lower_mark_eV": -5.3, "upper_mark_eV": -1.7}}, "states_at_the_fermi_level_per_eV_per_atom": 0.32, "mean_states_per_eV_per_atom_in_ranges_from_the_fermi_level": {"−1.5 to 0 eV": 0.5, "−0.3 to 0 eV": 0.37, "0 to 0.3 eV": 0.26, "0 to 1.5 eV": 0.41}, "shares_at_the_fermi_level_percent": {"Mo 4d": 50, "Sc 3d": 16, "C 2p": 16, "Y 4d": 14, "the rest": 5}, "states_at_the_fermi_level_per_eV_per_atom_of_its_element": {"Y 4d": 0.3, "Sc 3d": 0.35, "Mo 4d": 0.56, "C 2p": 0.12}}, "ground_state": {"method": "r²SCAN", "program": "our DFT code", "energy_above_hull_meV_per_atom": 60, "magnetic_order": "none"}, "notes_on_the_results": {"notes": ["Part of Y 4d lies far down, among the s bands, which pull its lower mark down to −9.5 eV, and can pull its centre too, which comes out at −3.09 eV, so neither is given as a value.", "Part of Sc 3d lies far down, among the s bands, which pull its lower mark down to −7.7 eV, so that isn't given as a value.", "Part of Mo 4d lies far down, among the s bands, which pull its lower mark down to −8.0 eV, so that isn't given as a value.", "Within 1.5 eV of the Fermi level the density of states, per eV and atom and averaged over about 0.1 eV, is highest (0.75) at −1.25 eV. It stays above half of that from −1.78 to −0.53 eV, which reaches beyond those 1.5 eV. Within 1.5 eV of the Fermi level it is lowest (0.22) at +0.10 eV."]}, "run_times": {"this_property": ["Our DFT code, r²SCAN single point with density of states (7 atoms, 847 k-points, 5,733-point k-mesh for the density of states): 85 s on 16 vCPUs (Intel Xeon)."]}}